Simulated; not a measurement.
{"formula": "CaRhIn6", "space_group": "P4/mmm", "property": "optical response and colour of a metal", "method": {"name": "r²SCAN", "program": "dft", "known_error": "In our tests on 21 metals, its reflectance near 633 nm missed the measured one by 4 percentage points in the median, but by 19 to 28 in copper, TiN and AuAl₂, and in an earlier test by 38 in VN."}, "notes": ["The spectrum is that of independent particles, without local fields or spin–orbit coupling. The free electrons' damping isn't calculated, but taken as 0.1 eV. The transitions between bands are smeared by 0.1 eV, and their lifetimes, which would smooth peaks and dips, are left out.", "A reflectance is a flat surface's at normal incidence, and the colour is that of its mirror reflection in daylight. They and ε are means over polarisations. The film is free-standing and has that mean ε, and the sunlight is AM1.5G. The sphere is far smaller than the wavelength, and a value for a range is a mean over photon energy.", "The lowest plasmon is taken as the first energy at which ε₁ rises through zero with an ε₂ under 2, or under 5 if that zero is sharp. The strongest peak of energy loss can lie far higher. Over 8 eV ε₁ often grazes zero, so the plasmon can be many eV wide, and another zero could have counted. Its energy hasn't been tested against measurement."], "values": {"unscreened_plasma_energy_of_free_electrons_eV": 5.19, "least_unscreened_plasma_energy_over_polarisations_eV": 5.04, "polarisation_of_plasmon_and_onset": "none, as they are those of the mean ε", "lowest_plasmon_eV": 11.86, "interband_onset_eV": null, "reflectance_percent": {"450 nm": 63, "550 nm": 62, "633 nm": 59, "650 nm": 58}, "permittivity_at_633_nm": {"ε1": -0.37, "ε2": 28}, "interband_ε2": {"0.5 eV": 65, "0.75 eV": 37, "1 eV": 29, "1.25 eV": 22, "1.5 eV": 18, "2 eV": 28, "3 eV": 13, "5 eV": 5.0}, "plasmonic_quality_−ε1/ε2_at_633_nm": 0.01, "colour_CIELAB": {"L*": 83, "a*": -1, "b*": -1, "C*": 1}, "sunlight_absorbed_by_an_opaque_piece_percent": 36, "daylight_through_a_10_nm_film_percent": 17, "width_of_hyperbolic_range_eV": 0.0, "absorption_of_a_small_sphere_in_water_um2_per_um3": {"400 to 700 nm": 13, "700 to 1350 nm": 5.9}, "mean_interband_ε2_from_800_to_2500_nm": 31}, "structure": {"cell": {"a": 4.556, "c": 9.62}, "sites": [["Ca", "1a", 0, 0, 0], ["Rh", "1b", 0, 0, 0.5], ["In", "2h", 0.5, 0.5, 0.1423], ["In", "4i", 0, 0.5, 0.3408]], "relaxed_in": "r²SCAN", "starting_structure": "a guess, made by putting other elements into a known structure and scaling its cell"}, "ground_state": {"method": "r²SCAN", "program": "dft", "energy_above_hull_meV_per_atom": 55, "magnetic_order": "none"}, "notes_on_the_results": {"notes": ["The free electrons' plasma energy is 5.19 eV (5.3 across c and 5.0 along c). The mean ε₁ first rises through zero at 1.57 eV, but with an ε₂ of 20 that is too damped to count as a plasmon. The lowest zero that is sharp, or has little loss, is the plasmon at 11.86 eV.", "Up to 8 eV, the mean ε₂ of the transitions between bands has a local peak of 28 at 2.0 eV. It is already over 1 at 0.3 eV, the lowest energy that is looked at, so no onset is given. A clear window, in which it stays under 1 just above the plasmon, is looked for only where the plasmon lies under 5 eV.", "At 633 nm, depending on the polarisation, it reflects 60% across c and 57% along c, a contrast of 3 points.", "Between 0.5 and 5 eV, a small sphere of it in water absorbs with its most prominent peak at 1.50 eV, where its cross-section for each volume is 8.7 μm² per μm³ and ε is −2.0 + 17i for the polarisation that absorbs most. By 5 eV that cross-section has risen further, to 99. The sphere's plasmon needs ε₁ near −3.5 and a small ε₂.", "From 1.54 eV to 1.95 eV, ε₁ is negative for one polarisation and positive for another. But to count as hyperbolic it has to be larger in size than ε₂ in both, and no such range is 0.05 eV wide. Within that stretch it comes nearest at 1.60 eV, where ε is 2.5 + 18i across c and −2.9 + 24i along c."]}, "run_times": {"this_property": ["r²SCAN single point with independent-particle optics (8 atoms, 294 k-points, 147-point k-mesh for the optics, 120 bands, k·p interpolation between the k-points): 64 s on 4 vCPUs (AMD EPYC)."]}}